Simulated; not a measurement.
{"formula": "ZnBeGe2N4", "space_group": "I-4", "property": "point defect", "of": {"defect": "Be vacancy"}, "method": {"name": "HSE06 supercell at one k-point, with the atoms held where r²SCAN left them after a search in PBEsol, and corrected for its size", "program": "VASP 6.6.1, with our DFT code for the band gap and the permittivities, and pydefect 0.10.1 for the correction"}, "notes": ["Charges from +4 to −2 were calculated, in a supercell of 80 atoms whose images lie 9.7 Å apart. There, at one mean-value k-point, away from Γ, VASP relaxed 36 defect structures with PBEsol, and then, with r²SCAN, the best at each charge that the defect held. A relaxation stops, often at its first step in the second functional, once it is predicted to gain under 4 meV more in the first or 8 meV in the second, and that gain is counted. One that runs out of steps may have up to 50 meV left. The size correction (after Kumagai and Oba) uses a static permittivity of 9.7 to 9.8 by axis.", "At a charge of 0 or above, the vacancy's holes can bond the anions around it in many ways. So further starting structures brought those anions together, or moved one towards the empty site. The most promising new structures, if any, were also relaxed in r²SCAN, and count where it finds them clearly lower. A still lower one isn't ruled out.", "The remaining notes are on the crystal's structure and ground state.", "The gap in r²SCAN is typically 20 to 30% too narrow, by our tests."], "caution": "Some of these results are doubtful; see the notes after them.", "values": {"host_band_gap_eV": 3.83, "stable_charges": null, "transition_levels": [{"charges": "+2/0", "above_valence_band_eV": null, "below_conduction_band_eV": null}, {"charges": "0/-1", "above_valence_band_eV": 0.91, "below_conduction_band_eV": 2.91}, {"charges": "-1/-2", "above_valence_band_eV": 1.54, "below_conduction_band_eV": 2.28}]}, "structure": {"cell": {"a": 4.352, "c": 8.648}, "sites": [["Zn", "2a", 0, 0, 0], ["Be", "2c", 0, 0.5, 0.25], ["Ge", "2b", 0, 0, 0.5], ["Ge", "2d", 0, 0.5, 0.75], ["N", "8g", 0.2286, 0.2429, 0.3658]], "relaxed_in": "r²SCAN", "starting_structure": "a calculated one from the Open Quantum Materials Database"}, "ground_state": {"method": "r²SCAN", "program": "our DFT code", "energy_above_hull_meV_per_atom": 38, "magnetic_order": "none"}, "notes_on_the_results": {"notes": ["VASP then ran HSE06 on eight of the defect's structures and on the perfect cell, with the atoms held. Those are the states that were stable in r²SCAN or might become so, and the hybrid hasn't tested any other charge. The valence-band top is the perfect cell's highest level, moved by r²SCAN's step from its k-point to the true top, and the gap of 3.8 eV is HSE06's by our DFT code.", "A hybrid can put a charge's structures and spins in another order than r²SCAN does, and tends to favour bonds between anions. So any other one that r²SCAN had relaxed was to be repeated too, if by r²SCAN's differences of energy it would come within 0.2 eV of being stable in HSE06, or within 0.8 eV where it has more such bonds than r²SCAN's choice. That added two runs, at a charge of +2 and +1. For the charge of +2, a state with one more such bond lies 0.16 eV below the first one that HSE06 ran, and takes its place. r²SCAN had put it about as low as its own choice.", "The level (0/−1) lies 0.91 eV above the valence-band top and 2.91 eV below the conduction-band bottom. (−1/−2) lies 1.54 eV above the valence-band top and 2.28 eV below the conduction-band bottom.", "Counting from the valence-band top, the study from r²SCAN's energies, in the same gap, has (+2/−1) at 0.72 eV; (−1/−2) at 1.71 eV. Not all of that study's levels are settled.", "At a charge of −2, its 4 nearest N (at first 1.80 Å away) move about 0.2 Å outwards. At a charge of −1, with one unpaired electron and 66% of the atoms' spin on one N, its 4 nearest N (at first 1.80 Å away) move about 0.2 Å outwards. At a charge of 0, with two unpaired electrons and 55% of the atoms' spin on two N, its 4 nearest N (at first 1.80 Å away) move about 0.2 Å outwards. At a charge of +2, one N atom nearby moves 2.0 Å, into the empty site, and then has 3 N at 1.52 to 1.61 Å.", "At a charge of +3, HSE06 leaves a force of 1.2 eV/Å, net of any in the perfect cell, on an atom of a localised state that misses being stable by 0.09 eV, so that state might gain up to some tenths of an eV by relaxing.", "Each charge's spin was chosen at a k-point that splits degenerate levels, and in PBEsol unless another came close there, so a higher one may be the true one. At a charge of +2 it has in effect become N on Be's site beside a vacancy of N. No barrier to that change was calculated, so a plain vacancy may persist, with other levels. Only the nearest neighbours are listed, so longer bonds may be left out.", "HSE06 often makes so wide a gap too narrow, by a few tenths of an eV or, in the widest, by over 2 eV, so levels may lie further from one edge or both than is given, and one just inside the true gap may be missed.", "Separate calculations, on this crystal or similar ones, suggest that, at a charge of +4 or +3, the vacancy may have a lower structure than this search found, in which an atom of another element has left its own site for the empty one. So the values that this is estimated to change most aren't given, and others may be off by some tenths of an eV. The other values and notes are for the structures that were found, which may persist behind a barrier that wasn't calculated."], "on_the_method": {"known_error": "This sort of defect wasn't checked systematically, but donors' levels deeper than 0.1 eV were 0.3 eV from measured ones on average, and anion vacancies' 0.5 eV."}}, "run_times": {"this_property": ["Our DFT code, r²SCAN single point (8 atoms, 128 k-points): 4 s on 4 vCPUs (AMD EPYC 9R45).", "Our DFT code, HSE06 single point (8 atoms, 128 k-points): 15 s on 16 vCPUs (AMD EPYC).", "Our DFT code, r²SCAN single point with band energies (8 atoms, 245 k-points, bands at 4 k-points): 8 s on 4 vCPUs (AMD EPYC).", "Our DFT code, r²SCAN DFPT Γ-point phonons, permittivity and Born charges with their ground state (8 atoms, 6×6×6 k-mesh, further k-points of its own for the field's response): 18 s on 16 vCPUs (AMD EPYC).", "pydefect, finite-size charge corrections, 53 runs: 2 to 4 s each on 4 vCPUs (AMD EPYC), summing to 2.0 min.", "Its runs, timed or not, include those on the perfect crystal, and the semilocal search for the defect's structures."]}}